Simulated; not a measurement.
{"formula": "Ba2Pt4In3", "space_group": "Cmce", "property": "orbital make-up of the electronic states", "method": {"name": "r²SCAN, with Löwdin's projections of the states", "program": "our DFT code", "known_error": "In our tests on 61 crystals, our DFT code and VASP agreed within 0.05 eV on a centre and 1 point on a share nine times in ten, but another choice of orbitals often changes a share by 10 to 60% of itself, and typically moves a centre by 0.1 eV, or by 0.3 for an early metal's d and 0.7 for a metal's p."}, "notes": ["Our DFT code projects the states on free atoms' orbitals, made orthogonal by Löwdin's method, and our own script averages over energy, so counts and shares are approximate.", "A shell's centre is the mean energy of the middle 80% of its filled states, over all its element's atoms, and its marks are the means around their 10% and 90% points. Its count includes its share of the bonds, so a formally empty shell has one too.", "Energies are from the Fermi level, and states are counted down to −12 eV, or −17 for Ba 5p, In 5s and In 5p. A shell may have gaps between its marks, so its centre is a mean and needn't be a level. Weight in a distant band can pull a mark far out, and the centre too.", "Densities of states are of both spins, and are converged to about 5%, except beside narrow peaks and in dips. Those at the Fermi level are averaged over about 0.1 eV, so beside a steep edge they take in its tail.", "The rest of the states lies in shells that aren't named, such as most elements' outer s, or in no orbital, as between the atoms. Most metals' empty p shells aren't projected on, so their neighbours' counts and shares take in part of that weight.", "The empty d shell of Ba is projected on for the shares, and not for the counts.", "The d shell of Ba is wide enough to take in part of the neighbours' states, so its weight at the Fermi level can be too high.", "These states are calculated without spin–orbit coupling, which would split Ba 5p, In 5p and Pt 5d."], "structure": {"cell": {"a": 6.246, "b": 17.099, "c": 7.714}, "sites": [["Ba", "8f", 0, 0.1012, 0.4125], ["Pt", "8e", 0.25, 0.4283, 0.25], ["Pt", "8f", 0, 0.1749, 0.0163], ["In", "4a", 0, 0, 0], ["In", "8e", 0.25, 0.2659, 0.25]], "relaxed_in": "r²SCAN", "starting_structure": "a calculated one from the Alexandria database"}, "values": {"filled_shells": {"Ba 5p": {"electrons_per_atom": 5.9, "centre_eV": -13.41, "lower_mark_eV": -13.8, "upper_mark_eV": -12.0}, "Pt 5d": {"electrons_per_atom": 9.2, "centre_eV": -2.98, "lower_mark_eV": -4.3, "upper_mark_eV": -1.9}, "In 5s": {"electrons_per_atom": 1.3, "centre_eV": -5.86, "lower_mark_eV": -8.0, "upper_mark_eV": -1.3}, "In 5p": {"electrons_per_atom": 2.2, "centre_eV": -3.19, "lower_mark_eV": -7.5, "upper_mark_eV": -0.4}}, "states_at_the_fermi_level_per_eV_per_atom": 0.4, "mean_states_per_eV_per_atom_in_ranges_from_the_fermi_level": {"−1.5 to 0 eV": 0.38, "−0.3 to 0 eV": 0.43, "0 to 0.3 eV": 0.4, "0 to 1.5 eV": 0.43}, "shares_at_the_fermi_level_percent": {"In 5p": 33, "Pt 5d": 26, "Ba 5d": 20, "In 5s": 6, "the rest": 15}, "states_at_the_fermi_level_per_eV_per_atom_of_its_element": {"Ba 5d": 0.36, "Pt 5d": 0.23, "In 5s": 0.072, "In 5p": 0.4}}, "ground_state": {"method": "r²SCAN", "program": "our DFT code", "energy_above_hull_meV_per_atom": 64, "magnetic_order": "none"}, "notes_on_the_results": {"notes": ["Within 1.5 eV of the Fermi level the density of states, per eV and atom and averaged over about 0.1 eV, is highest (0.54) at +0.35 eV. Within 1.5 eV of the Fermi level it is lowest (0.21) at the lower end of that range."]}, "run_times": {"this_property": ["Our DFT code, r²SCAN single point with density of states, 2 runs (18 atoms, 180 k-points, 1,089-point k-mesh for the density of states): 86 s to 1.7 min each on 16 vCPUs (Intel Xeon).", "Of these, the runs added for the analysis of the shells (methods run: r²SCAN) used 23 vCPU-minutes.", "Of these, the runs added for the analysis of the Fermi level (methods run: r²SCAN) used 27 vCPU-minutes.", "A calculation may also rest on runs that weren't added for it."]}}